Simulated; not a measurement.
{"formula": "Ra4CaMn2MoO12", "space_group": "R3m", "property": "altermagnetism and spin splitting", "method": {"name": "r²SCAN+U (U = 1.7 eV on Mn and 2.7 eV on Mo)", "program": "dft", "known_error": "Its classing of a given order agreed with a second analysis for all 137 antiferromagnets in our tests, so it is as sure as the calculated order and structure."}, "notes": ["These values belong to the calculated collinear order, which may well not be the real one, and another order would have others.", "In the calculated order, spins are opposed in all of the Mn1–Mn2 pairs at 2.53 Å. An element's sites are numbered as they come in the structure. The real crystal's pattern can be another.", "The values leave out spin–orbit coupling.", "The remaining notes are on the crystal's structure and ground state.", "Nearly all the compounds of Ra from which the hull is built are copies of like elements' compounds, so a missing competing phase is likelier than usual.", "In our tests on oxides, the gap in r²SCAN with a U missed measured ones by 0.5 eV on average, and was about as often too wide as too narrow.", "r²SCAN+U can choose the wrong magnetic order, or give one to a crystal that really has none."], "values": {"is_altermagnet": false, "largest_spin_moment_within_a_sphere_μB": 2.55}, "structure": {"cell": {"a": 5.963, "c": 29.217}, "sites": [["Ra", "3a", 0, 0, 0], ["Ra", "3a", 0, 0, 0.1457], ["Ra", "3a", 0, 0, 0.4071], ["Ra", "3a", 0, 0, 0.5724], ["Ca", "3a", 0, 0, 0.2828], ["Mn", "3a", 0, 0, 0.6892], ["Mn", "3a", 0, 0, 0.7759], ["Mo", "3a", 0, 0, 0.8679], ["O", "9b", 0.1435, 0.8565, 0.7367], ["O", "9b", 0.1555, 0.8445, 0.8977], ["O", "9b", 0.1827, 0.8173, 0.3223], ["O", "9b", 0.191, 0.809, 0.4862]], "relaxed_in": "r²SCAN+U (U = 1.7 eV on Mn and 2.7 eV on Mo)", "starting_structure": "a guess, made by putting other elements into another crystal's structure, with its cell estimated from like compounds, by learned potentials and a fit to DFT's volumes"}, "ground_state": {"method": "r²SCAN+U", "program": "dft", "energy_above_hull_meV_per_atom": 12, "magnetic_order": "antiferromagnetic"}, "notes_on_the_results": {"notes": ["It isn't an altermagnet, since a translation takes one spin's atoms to the other's, which makes the two spins' bands the same at every k-point. None of the orders that were searched is one."]}}